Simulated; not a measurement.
{"material": "amorphous In₅₇Ga₄₃ oxide", "nominal_atomic_percent": {"Ga": 17.2, "In": 22.8, "O": 60.0}, "how_its_cells_were_made": "The learned potential PET-MAD-S 1.6 cooled 6 melts of about 100 atoms (starting temperature 3200 to 3400 K) at 70 to 75 K/ps, with its pressure corrected to DFT's, to 45% of their starting temperature, and then to 300 K in a few ps. VASP, in r²SCAN+rVV10 without spin, then relaxed each glass's atoms and volume at 0 K. Springs kept the hot anions from pairing. So fast a quench leaves more disorder than a real glass has, and the composition may really crystallise or unmix.", "cell": "Number 6 of 6. One cell's values scatter about the glass's.", "atoms_in_the_cell": {"Ga": 17, "In": 23, "O": 60}, "structure": {"method": "A learned potential's quench, last relaxed in r²SCAN+rVV10 by our DFT code.", "cubic_cell_side_angstrom": 10.755, "positions_angstrom": {"Ga": [[2.21, 0.84, 8.05], [8.18, 5.2, 3.63], [1.1, 0.41, 4.74], [1.94, 8.44, 4.91], [4.64, 1.39, 0.81], [1.3, 5.59, 8.56], [3.06, 6.05, 5.94], [8.15, 5.66, 9.73], [5.38, 0.46, 8.27], [9.52, 8.44, 4.69], [4.79, 6.03, 8.79], [0.86, 8.75, 1.84], [5.52, 4.38, 0.83], [7.67, 2.24, 6.99], [10.48, 8.04, 10.01], [6.8, 10.12, 2.42], [6.13, 5.97, 6.02]], "In": [[3.0, 3.11, 9.84], [10.02, 2.69, 8.75], [9.89, 2.44, 3.7], [5.11, 6.83, 3.07], [10.26, 10.17, 7.35], [1.24, 3.16, 6.07], [0.47, 0.85, 0.57], [2.53, 8.53, 8.23], [8.24, 2.72, 0.81], [8.3, 10.32, 10.52], [2.86, 6.22, 0.83], [6.44, 2.39, 3.61], [7.82, 10.68, 5.15], [4.87, 9.3, 5.76], [0.38, 5.94, 3.79], [8.61, 7.54, 1.9], [7.54, 8.28, 7.94], [0.09, 4.57, 0.94], [3.55, 9.66, 2.65], [9.22, 5.15, 6.52], [3.02, 3.45, 3.17], [4.49, 3.28, 6.45], [5.47, 8.51, 10.59]], "O": [[6.2, 0.36, 3.82], [2.89, 2.64, 7.68], [2.8, 4.28, 5.35], [7.18, 4.5, 0.13], [10.05, 0.48, 4.23], [7.91, 2.03, 5.17], [4.99, 10.43, 1.34], [3.91, 7.63, 9.43], [9.19, 6.89, 10.75], [1.4, 6.65, 5.38], [0.99, 1.07, 6.57], [5.91, 2.11, 7.5], [9.28, 6.57, 4.89], [10.38, 7.99, 3.0], [0.73, 7.33, 8.57], [9.2, 9.13, 8.98], [6.43, 6.85, 9.5], [3.22, 8.1, 6.28], [1.18, 7.48, 0.51], [10.27, 9.54, 0.57], [0.39, 9.26, 5.48], [6.11, 7.68, 6.59], [1.67, 5.0, 2.34], [8.08, 9.13, 3.61], [5.42, 4.96, 7.39], [3.12, 2.43, 1.22], [0.33, 4.32, 7.63], [10.35, 4.09, 4.95], [9.54, 4.2, 10.16], [4.63, 6.07, 4.93], [1.68, 4.85, 10.24], [6.29, 10.41, 6.69], [2.74, 10.25, 4.58], [4.64, 2.81, 4.41], [3.71, 10.47, 7.74], [9.06, 1.11, 7.55], [9.62, 5.49, 2.4], [5.88, 2.64, 1.45], [8.73, 9.14, 6.28], [9.34, 1.38, 10.26], [4.26, 7.7, 1.35], [8.57, 6.39, 8.04], [8.11, 3.42, 2.89], [4.33, 4.8, 10.19], [10.46, 2.56, 1.64], [7.19, 8.85, 1.04], [5.11, 8.78, 3.76], [7.34, 4.83, 5.26], [4.37, 5.03, 2.13], [1.46, 2.19, 4.09], [7.07, 6.32, 2.68], [2.23, 8.02, 3.11], [1.19, 10.06, 8.61], [2.98, 5.78, 7.8], [1.25, 1.84, 9.56], [4.47, 1.47, 9.75], [6.43, 9.97, 9.33], [1.74, 10.41, 1.74], [7.78, 0.7, 1.48], [8.41, 3.68, 7.77]]}}, "density": {"method": "The volume that VASP's r²SCAN+rVV10 gave after the learned potential's quench.", "known_error": "It was 4% from the measured density (root mean square) in 45 oxide glasses and dense films.", "g_per_cm3": 6.39}, "thermal_conductivity": {"method": "Calculated by the harmonic theory of Allen and Feldman, in r²SCAN+rVV10 without spin, by our plane-wave PAW DFT code. That relaxed the cell's atoms again at its volume, to 0.003 eV/Å, and found its force constants by perturbation theory, at 500 eV and Γ. They were interpolated to 4×4×4 wavevectors, with the long-ranged forces of the Born charges. A mode's diffusivity sums its couplings to the others by the heat flux, and we gave that sum's delta function a Gaussian's standard deviation of 1 meV, which is four spacings of the lower half of the modes. The modes have Bose–Einstein statistics, and the structure is frozen at every temperature. Anharmonicity, the long free paths of sound waves, any electrons' heat and a film's interfaces are left out.", "known_error": "It usually reads low, and it failed its check on films. For about 55 bulk oxide glasses at room temperature, it gave a median 0.8 of the measured value, and 0.65 to 1.1 for eight in ten. About a quarter of those were measured as diffusivities, which we multiplied by our own heat capacities. For 19 oxide and nitride films the median was 0.8 too, but that range was 0.5 to 1.6, and it predicted the changes between one laboratory's films no better than assuming none. In–Zn and In–Ga–Zn oxides read 0.45 to 0.75, and no oxide of Hf or Zr could be checked. Other temperatures are nearly unchecked, and the cold values can be much lower still, as Si₃N₄'s was at 100 K.", "at_300_k_w_per_m_k": 0.842, "along_x_y_and_z_at_300_k_w_per_m_k": [0.829, 0.831, 0.867], "by_temperature_w_per_m_k": {"100 K": 0.458, "150 K": 0.611, "200 K": 0.717, "250 K": 0.791, "300 K": 0.842, "400 K": 0.904, "500 K": 0.938, "600 K": 0.958}}, "dielectric_response": {"method": "Perturbation theory in r²SCAN+rVV10 by our DFT code, on a shifted 2×2×2 mesh, with the ions' part from the harmonic modes at Γ. One soft mode can dominate that part in a cell.", "known_error": "These weren't themselves checked against measurements. In 356 oxide cells both constants were a median 2% above those of a method in VASP, whose static constant erred by about 25% against measured oxides. That one was 1.6 to 1.8 times too high for five of nine films with much La or Zr, and only 0.4 to 0.6 of the four highest measured constants, those of Nb₂O₅, SrTa₂O₆, LaLuO₃ and a bismuth borate.", "electronic_dielectric_constant": 4.17, "static_dielectric_constant": 14.2, "mean_born_charges_e": {"Ga": 2.99, "In": 3.29, "O": -2.11}}, "run_times": ["r²SCAN+rVV10 relaxation, perturbation theory with a field and Allen–Feldman sums in our DFT code (100 atoms): 636 s on 16 vCPUs (AMD EPYC)."]}